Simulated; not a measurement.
{"formula": "Mg3PdZn2", "space_group": "P4/mmm", "property": "Bader charges", "method": {"name": "r²SCAN, with Bader's analysis of the density", "program": "our DFT code", "known_error": "In our tests on over 100 crystals, our DFT code's and VASP's mean charges of an element differed by 0.01 e in the median, and by about 0.3 e at most, in perchlorates, where our DFT code's match a calculation with all the electrons."}, "notes": ["A Bader charge is not an oxidation state: in a salt it's usually smaller, and in an alloy it also counts how the atoms share the space.", "Our own script averages the atoms' charges, and gives any maximum of the density on a bond between two like atoms of a non-metal or metalloid to those atoms.", "Electrons between the atoms, as in an electride, count as an atom's unless the density has a maximum there."], "values": {"mean_charges_e": {"Mg": 1.56, "Pd": -1.86, "Zn": -1.41}, "mean_basin_volumes_Å3": {"Mg": 6.0, "Pd": 27.9, "Zn": 27.1}}, "structure": {"cell": {"a": 3.238, "c": 9.571}, "sites": [["Mg", "1a", 0, 0, 0], ["Mg", "2g", 0, 0, 0.3442], ["Pd", "1d", 0.5, 0.5, 0.5], ["Zn", "2h", 0.5, 0.5, 0.1757]], "relaxed_in": "r²SCAN", "starting_structure": "a calculated one from the Alexandria database"}, "ground_state": {"method": "r²SCAN", "program": "our DFT code", "energy_above_hull_meV_per_atom": 54, "magnetic_order": "none"}, "run_times": {"this_property": ["Our DFT code, r²SCAN single point with Bader charges (6 atoms, 864 k-points): 12 s on 4 vCPUs (AMD EPYC)."]}}